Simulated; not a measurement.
{"film": "Ru", "face": "Ru(0001)", "precursor": "Ru(tmm)(CO)3", "co_reactants": ["CH3CH2OH"], "abbreviations": {"tmm": "trimethylenemethane, C4H6"}, "about": "A calculated cycle of thermal atomic layer deposition (ALD), in growth on one face of the film itself, so it says nothing of nucleation on another material. Its values are calculated, and use a measurement only where they say so. The precursor and the process may never have been tried, and volatility wasn't calculated. * marks an adsorbed species, (g) a gas and (s) a solid. Formulas show which atoms are joined, and no multiple bonds.", "caveat": "In rev-vdW-DF2's tests of this slab with Cl, CO and an adatom, a finer k-mesh than the energies' moved an energy of adsorption by up to 0.01 eV (0.5%), a wider cell (where the site was the same) by 0.01 eV (0.6%), and more held layers by 0.07 eV (3.3%), where the percentages are of those energies' mean size.", "series": ["Thermal ALD on Ru(0001) with CH3CH2OH, in which the metal's precursor changes", "Thermal ALD on Ru(0001) from Ru(tmm)(CO)3, in which the co-reactant changes", "Thermal ALD from Ru(tmm)(CO)3 and CH3CH2OH, in which the film or its face changes"], "conditions": "Ru(tmm)(CO)3 at 10 Pa for 2 s, then CH3CH2OH at 100 Pa for 10 s, each followed by 5 s in vacuum.", "method": {"slab": "The slab was cut from the crystal at rev-vdW-DF2's lattice (a = 2.711, c = 4.276 Å), and is 6.4 Å thick, with its lowest 50% of atoms held.", "dft": "Plane-wave PAW DFT in our DFT code. Each adsorbed fragment and each step was calculated alone on a slab about 11 to 14 Å wide. Learned potentials proposed poses and paths, and rev-vdW-DF2 gave the structures and the adsorbates' harmonic vibrations. r²SCAN+rVV10, optB88-vdW and RPBE are single points on those. optB88-vdW is close kin to rev-vdW-DF2, so their agreement shows little. RPBE has no dispersion, and can leave a molecule unbound on those structures, which acts as a false barrier to its landing, so its kinetics means little for bulky precursors.", "network": "The steps were listed by rule: the loss of each ligand, the scissions of small fragments, chosen transfers of H and of ligands, and the ways to volatile products. A step outside that list may be faster. A metal complex or silane that any of our cycles doses is taken only in the pose in which it lands, even where a step makes it on the face. Some have a form that is lower by 0.2 to about 2 eV, so such a step can be far too slow. A larger ligand breaks down only by the one or two routes that a rough search with the learned potential PET-MAD found easiest, and takes H in one order. That choice matters: for one Ru precursor, adding other cycles' carbon fragments cut the growth 7 to 600 times, and the precursor's own deposition thousands of times.", "rates": "Harmonic transition-state theory, on the adsorbates' own modes less a saddle's lowest, with those under 50 cm⁻¹ raised to that, and ideal gases with their full entropy. There's no tunnelling, and equivalent paths count once. Diffusion and a molecule's landing in its adsorbed state are assumed to have no barrier. An atom joins or leaves a solid, with no barrier, as a bare adatom. On a flat face a lone one usually lies well above the solid, so the last ligand may leave more easily at a real step or island. A metal atom can also do so with one of the face's O, as at a kink, and in a further run with one halogen. Either can give etching, which may or may not be real. Where DFT's layers of a compound film's own elements, or of Al or Zn, gather into islands, atoms also pass straight between those and the solids, which can speed etching as well as growth, though a step's values are a lone adatom's. Other atoms first have to leave theirs.", "simulation": "Our own mean-field rate equations, with 15 sites a nm² and nothing fitted to measurements, ran from the clean face for up to 100 cycles. Residues can go on building up for thousands, so even a growth that isn't marked as still changing may later fall, or stop. By-products never return, one with a metal, Si or B but no C or H leaves no faster than its vapour pressure in that functional allows (where it isn't also a reactant, and the calculated solids and 100 Pa of O2 can make it up; RPBE's is often many powers of ten above the others', and can give false etching), and the face keeps its structure. In a cycle, residues stay on top and block the face, and a solid that their chemical potentials favour is only noted. The precursor was also run by itself, on the steps that all its cycles on this face share, and once more with its metal's carbides, nitrides, oxides and phosphides free to grow and one atomic layer of the film within reach. Any carbon of its own can also become graphite, with no barrier, in a third such run, and in no other. In those three its own O, and its N except on a nitride, are crowded as its other fragments are. No other solid has a surface of its own, so the model can miss the growth of an oxide that ends a real window. The cycles ended sooner only where they repeated exactly, or were very slow to integrate. Any others are marked as still changing if their deposit varied by over 5% plus 0.005 atoms a nm² in the last 30, unless they swing. A swing's mean can depend on the time steps. Bare foreign adatoms that are under 1e-20 a site name no solid, unless the face also holds islands of them, or bare carbon chains.", "crowding": "A fragment's binding weakens as in DFT's layers of it, or of one with the same two or more atoms other than H, and steeply beyond the densest, which a small cell can make too sharp for a large ligand. Any other, and NH3, is raised by the layer's spreading pressure times its van der Waals footprint, and if it's volatile by at most its binding. Any attraction in DFT's layers is left out, unless single atoms gather into islands. A gas with a calculated vapour pressure counts as volatile above 1e-4 Pa, a sharp switch that can itself start or stop the growth. Only this cycle's own layers lend their curves, so another cycle on this face may crowd the same fragment differently. A molecule that may lie on top of the layer takes almost no room, so one that evaporates slowly can pile up past a layer. A metal complex's saddle is raised as its reactants are, and any other by the mean of its two sides. There are no hydrogen bonds between unlike species, so NH3 and H2O are hindered too much. In 5678 of our rev-vdW-DF2 calculations of a fragment or a saddle in a layer of another, made after this rule was chosen, the mean rise was 0.52 eV, and 0.80 eV by this rule, whose mean error was 0.50 eV (77% of the rises' mean size). 40% of those layers were of O, CO, Cl or F, and 75% on pure metals. A full layer can jam, since a step's products need their whole size in it, which can give a false lack of growth. Growth can be very sensitive to those sizes: making one residue 7% smaller cut one cycle's a hundredfold, and giving fragments that differ only in H their own sizes, in place of one, moved some onsets by over 200 K, in several functionals alike. The model also assumes that H crowds only H, that bare metal atoms crowd only each other, that a co-reactant's own O, N, halogen, Si, B, Al or Zn species crowd only each other (but for O beside a halide or oxide precursor), and that all the rest crowd each other. In DFT's layers those groups do crowd each other. The assumption stands in for a real layer's defects and for reactions on top of it, so the groups' amounts can add up to more than a real face holds. One further run has a single group. Where a layer was calculated in two cells, and its lone fragment binds more strongly in the wider one than in the narrower, that gain is left out, as is any smaller repulsion."}, "checks_against_measurements": ["This model missed our pass mark against published processes (70% of each outcome right, and temperatures within 50 K, better than guessing their median and 75% in order). So did an earlier version, whose cases guided its changes. It ran at its own doses, on flat faces, and is fitted to no case, but wasn't built blind to any. Growth counted, self-limited or not, at any temperature that the paper tried, unless one foreign solid stayed favoured. The figures are rev-vdW-DF2's. Its new cases are too few for a pass. Of 6 processes that grew the metal, it grew it in 3, but all of those are just old cases with one more dose. In 6 that grew an oxide or a nitride, it grew no metal, but nothing else either. For 7 precursors, its temperatures of decomposition were a mean 219 K from the published ones (42% of the absolute temperature; +162 K with its sign), or 120 K (23%; +40 K) if their carbon can become graphite, against 85 K for guessing their median. Many of the published ones are only upper bounds, and one is disputed. On the old cases, which are no test of the changes, it grew the metal in 19 of the 24 that did (RPBE in 4, and rev-vdW-DF2 in 2 if every adsorbate crowds every other), and wrongly in 3 of the 11 that didn't. It was off by 78 K (16%; +58 K) in 18 lowest reported temperatures of growth, against 47 K for guessing, and by 267 K (50%; +255 K) in 8 of decomposition, or 126 K (24%; +37 K) with graphite, against 86 K. Temperatures outside 50 to 650 °C count as those ends, and without graphite 9 of the 15 precursors didn't decompose below 650 °C. Most of the processes that grew the metal burn the ligands of Ru, Rh or Ir, and none confirms the model's growth from a chloride, or of a silicide or an aluminide.", "Against the tabulated enthalpies of 26 whole reactions of 12 precursors (halides, carbonyls and RuO₄), for each molecule of precursor, the mean absolute error was 1.57 eV (47% of the mean size) in rev-vdW-DF2, 1.59 (47%) in r²SCAN+rVV10, 1.94 (57%) in optB88-vdW and 1.76 (52%) in RPBE. Every one was too far uphill in every method, so the methods' spread doesn't show this error. VASP repeated three of them in all but RPBE, and was a further 0.05 to 0.36 eV uphill (2% to 13% of the error). In rev-vdW-DF2, 93 differences between them of over 0.3 eV (5.1 on average) were 15% off, and 95% had the right sign. So rev-vdW-DF2 missed our pass mark (0.5 eV and 15%). For 3 that burn two precursors' ligands, the mean absolute error was 5.53 eV (8.9% of the mean size) in rev-vdW-DF2, 4.46 (7.1%) in r²SCAN+rVV10, 5.67 (9.1%) in optB88-vdW and 4.88 (7.8%) in RPBE. So rev-vdW-DF2 missed our pass mark (the same).", "Against 15 barriers of small molecules on Ru, Rh, Ir and NiAl, derived from measurements (three are those of functionals that match molecular beams, one of them RPBE), the mean absolute error was 0.41 eV (46% of the mean size) in rev-vdW-DF2, 0.50 (55%) in r²SCAN+rVV10, 0.35 (39%) in optB88-vdW and 0.16 (18%) in RPBE. On average rev-vdW-DF2 put the 7 from the gas 0.56 eV (77%) too low, the 5 splittings on the surface 0.29 eV (31%) too low and the 3 recombinations 0.28 eV (22%) too high. In rev-vdW-DF2, 29 differences between them of over 0.2 eV (0.87 on average) were 58% off, and 86% had the right sign. So rev-vdW-DF2 missed our pass mark (0.2 eV and 25%, with differences under 50% off and 85% right in sign). RPBE met it. Trends between faces are barely tested. No measured case had a halogen, a precursor or a large ligand, or was on Mo or a silicide.", "Against 9 binding energies of H, O and small molecules on Ru, Rh and Ir, derived from measurements, the mean absolute error was 0.33 eV (29% of the mean size) in rev-vdW-DF2, 0.49 (43%) in r²SCAN+rVV10, 0.33 (29%) in optB88-vdW and 0.29 (25%) in RPBE. In rev-vdW-DF2, all of them were too strong. RPBE's error is mostly that of NH₃ and two alkanes, which it binds too weakly or not at all. In rev-vdW-DF2, 7 differences between them of over 0.2 eV (0.61 on average) were 25% off, and 100% had the right sign. So rev-vdW-DF2 missed our pass mark (0.2 eV and 25%, with differences under 50% off and 85% right in sign). Trends between faces are barely tested. No measured case had a halogen, a precursor or a large ligand, or was on Mo or a compound."], "this_network": {"fragments": 69, "steps": {"with a saddle": 94, "with no saddle on their lowest proposed path": 3, "with an estimated top": 2}, "layers": 11}, "how_steps_are_given": "Each functional's list is the reaction energy and the barrier (electronic, in eV), and log10 of the rate constant per second at 200, 300 and 400 °C. All are for the bare face, and count from reactants that lie apart, so crowding changes them. A rate is the constant times each reactant's coverage, and a landing's is for one site at its dose's pressure. The bonds and the prefactor are rev-vdW-DF2's, and the prefactor goes with the electronic barrier at 300 °C. The lists of fastest steps rank only scissions, chosen transfers and desorption, and not additions or most other reverse steps, which may be faster.", "cycle": {"simulation": "rev-vdW-DF2's at 375 °C", "outcome": "unlimited growth, with solid C favoured; the precursor by itself deposits more if its residues can form RuC (which is unstable to its elements at 300 °C, and so stands for an impure film)", "its last cycle's balance for each Ru atom, to two figures, without traces but with side reactions, which an endless supply of gas can make huge": "Ru(tmm)(CO)3(g) → Ru(s) + 2 C2H2(g) + 3 CO(g) + H2(g)", "route": "One closed route along that cycle's net flows, for one unit of Ru. Others run beside it, so its net reaction needn't be the balance. On balance this route takes up no CH3CH2OH.", "net": {"reaction": "Ru(tmm)(CO)3(g) → Ru(s) + 2 C2H2(g) + 3 CO(g) + H2(g)", "electronic energy, and free energy at 200, 300 and 400 °C with each gas at 1 bar, in eV": {"rev-vdW-DF2": [6.99, 2.92, 2.18, 1.44], "r²SCAN+rVV10": [7.49, 3.42, 2.68, 1.94], "optB88-vdW": [6.82, 2.74, 2.0, 1.26], "RPBE": [6.42, 2.35, 1.61, 0.87]}, "agreement": "The functionals agree on the sign at 300 °C, where they differ by up to 1.07 eV, or 51% of its mean size.", "by_other_methods": {"about": "Enthalpy at 298 K, partly from measurement. The gases and the solid's free atoms are in each method, in Gaussians, with rev-vdW-DF2's vibrations. The atoms condense by their elements' measured enthalpies of sublimation (CRC Handbook, 2000), and a compound forms from its elements in rev-vdW-DF2. It has no spin–orbit coupling, whose lowering of a heavy atom would put deposition further downhill. No rate or simulation uses it. Against the tabulated enthalpies of 12 reductions of gaseous halides and oxides by H₂, the mean absolute error was 0.46 eV (20% of the mean size) in ωB97M-V, 0.55 (23%) in ωB97M(2) and 0.35 (15%) in CCSD(T). So ωB97M-V missed our pass mark (0.5 eV and 15%). On the 26 reactions by which the slabs' methods were checked, the mean absolute error was 0.72 eV (21% of the mean size) in ωB97M-V, 0.85 (25%) in ωB97M(2) and 0.32 (9.4%) in CCSD(T). On the 3 that burn ligands, the mean absolute error was 1.68 eV (2.7% of the mean size) in ωB97M-V, 1.68 (2.7%) in ωB97M(2) and 0.32 (2.1%) in CCSD(T) (on the 1 that gave a value). No scored case had Rh or Ir.", "enthalpy_at_25_°C_eV": {"CCSD(T)": 5.39, "ωB97M-V": 5.01, "ωB97M(2)": 5.89}}}, "doses": [{"dose": "Ru(tmm)(CO)3", "sum": "Ru(tmm)(CO)3(g) → Ru(s) + 2 C2H2(g) + 3 CO(g) + H2(g)", "steps": [{"step": "Ru(tmm)(CO)3(g) → Ru(tmm)(CO)3*", "rev-vdW-DF2": [-3.4, 0.0, 3.7, 3.7, 3.6], "r²SCAN+rVV10": [-4.0, 0.0, 3.7, 3.7, 3.6], "optB88-vdW": [-3.22, 0.0, 3.7, 3.7, 3.6], "RPBE": [-1.07, 0.0, 3.7, 3.7, 3.6]}, {"step": "Ru(tmm)(CO)3* → Ru(tmm)(CO)2* + CO*", "rev-vdW-DF2": [-0.79, 0.26, 9.1, 9.7, 10.1], "r²SCAN+rVV10": [-0.8, 0.28, 8.9, 9.4, 9.9], "optB88-vdW": [-0.86, 0.24, 9.4, 9.9, 10.2], "RPBE": [-0.97, 0.3, 8.7, 9.3, 9.8], "bonds_at_the_saddle": "Ru–C 2.22 Å", "log10_prefactor": 11.9}, {"step": "Ru(tmm)(CO)2* → Ru(tmm)(CO)* + CO*", "rev-vdW-DF2": [-0.39, 0.41, 9.2, 9.9, 10.4], "r²SCAN+rVV10": [-0.47, 0.44, 8.8, 9.6, 10.2], "optB88-vdW": [-0.28, 0.43, 9.0, 9.7, 10.3], "RPBE": [-0.26, 0.42, 9.1, 9.8, 10.4], "bonds_at_the_saddle": "Ru–C 3.21 Å", "log10_prefactor": 13.5}, {"step": "Ru(tmm)(CO)* → Ru(tmm)* + CO*", "rev-vdW-DF2": [0.23, 0.48, 7.5, 8.4, 9.1], "r²SCAN+rVV10": [0.2, 0.53, 6.9, 8.0, 8.7], "optB88-vdW": [0.21, 0.4, 8.3, 9.1, 9.7], "RPBE": [0.16, 0.44, 7.9, 8.8, 9.4], "bonds_at_the_saddle": "Ru–C 2.69 Å", "log10_prefactor": 12.6}, {"step": "Ru(tmm)* → Ru(CH2C(CH)CH2)* + H*", "rev-vdW-DF2": [-0.4, 0.43, 9.2, 9.9, 10.4], "r²SCAN+rVV10": [-0.4, 0.48, 8.7, 9.4, 10.0], "optB88-vdW": [-0.44, 0.43, 9.2, 9.9, 10.4], "RPBE": [-0.4, 0.38, 9.7, 10.3, 10.7], "bonds_at_the_saddle": "C–H 1.57 Å", "log10_prefactor": 13.7}, {"step": "Ru(CH2C(CH)CH2)* → Ru* + CH2C(CH)CH2*", "rev-vdW-DF2": [0.27, 0.71, 5.8, 7.1, 8.0], "r²SCAN+rVV10": [0.29, 0.79, 5.0, 6.4, 7.4], "optB88-vdW": [0.32, 0.73, 5.6, 6.9, 7.9], "RPBE": [0.28, 0.73, 5.6, 7.0, 7.9], "bonds_at_the_saddle": "Ru–C 2.71 Å", "log10_prefactor": 13.4}, {"step": "CH2C(CH)CH2* → CH2C(C)CH2* + H*", "rev-vdW-DF2": [-0.33, 0.27, 11.1, 11.5, 11.8], "r²SCAN+rVV10": [-0.38, 0.26, 11.2, 11.6, 11.8], "optB88-vdW": [-0.29, 0.3, 10.7, 11.2, 11.5], "RPBE": [-0.29, 0.3, 10.7, 11.2, 11.5], "bonds_at_the_saddle": "C–H 1.59 Å", "log10_prefactor": 13.8}, {"step": "CH2C(C)CH2* → CH2C(C)CH* + H*", "rev-vdW-DF2": [0.1, 0.64, 7.6, 8.6, 9.3], "r²SCAN+rVV10": [0.06, 0.63, 7.7, 8.7, 9.4], "optB88-vdW": [0.21, 0.74, 6.5, 7.7, 8.5], "RPBE": [0.19, 0.72, 6.8, 7.9, 8.7], "bonds_at_the_saddle": "C–H 1.65 Å", "log10_prefactor": 14.2}, {"step": "CH2C(C)CH* → CH2CC* + CH*", "rev-vdW-DF2": [-0.5, 0.8, 5.6, 7.0, 8.0], "r²SCAN+rVV10": [-0.6, 0.85, 5.0, 6.5, 7.6], "optB88-vdW": [-0.48, 0.77, 5.9, 7.2, 8.2], "RPBE": [-0.49, 0.66, 7.0, 8.2, 9.0], "bonds_at_the_saddle": "C–C 1.87 Å", "log10_prefactor": 14.0}, {"step": "CH2CC* → CH2C* + C*", "rev-vdW-DF2": [-0.57, 1.02, 2.2, 4.1, 5.4], "r²SCAN+rVV10": [-0.69, 1.01, 2.3, 4.1, 5.4], "optB88-vdW": [-0.57, 1.03, 2.1, 4.0, 5.3], "RPBE": [-0.53, 1.03, 2.1, 4.0, 5.3], "bonds_at_the_saddle": "C–C 2.02 Å", "log10_prefactor": 13.1}, {"step": "CH2C* → CHC* + H*", "rev-vdW-DF2": [-0.1, 0.81, 6.2, 7.5, 8.4], "r²SCAN+rVV10": [-0.18, 0.77, 6.6, 7.8, 8.7], "optB88-vdW": [0.03, 0.94, 4.8, 6.3, 7.4], "RPBE": [0.05, 0.93, 4.9, 6.4, 7.4], "bonds_at_the_saddle": "C–H 1.48 Å", "log10_prefactor": 14.6}, {"step": "CO* → CO(g)", "times": "3", "rev-vdW-DF2": [2.03, 2.03, -5.3, -1.7, 0.8], "r²SCAN+rVV10": [2.22, 2.22, -7.3, -3.4, -0.6], "optB88-vdW": [1.99, 1.99, -4.8, -1.3, 1.1], "RPBE": [1.65, 1.65, -1.2, 1.7, 3.7], "log10_prefactor": 16.2}, {"step": "CH* + C* → CHC*", "rev-vdW-DF2": [0.3, 1.35, -1.4, 1.1, 2.9], "r²SCAN+rVV10": [0.41, 1.48, -2.8, 0.0, 1.9], "optB88-vdW": [0.32, 1.36, -1.5, 1.1, 2.8], "RPBE": [0.26, 1.31, -0.9, 1.5, 3.2], "bonds_at_the_saddle": "C–C 2.12 Å", "log10_prefactor": 13.0}, {"step": "CHC* + H* → C2H2*", "times": "2", "rev-vdW-DF2": [0.07, 0.75, 5.4, 6.8, 7.8], "r²SCAN+rVV10": [0.15, 0.8, 4.9, 6.4, 7.5], "optB88-vdW": [0.02, 0.75, 5.4, 6.9, 7.8], "RPBE": [0.01, 0.74, 5.5, 6.9, 7.9], "bonds_at_the_saddle": "C–H 1.59 Å", "log10_prefactor": 13.4}, {"step": "C2H2* → C2H2(g)", "times": "2", "rev-vdW-DF2": [3.22, 3.22, -17.1, -11.2, -7.1], "r²SCAN+rVV10": [3.5, 3.5, -20.1, -13.7, -9.2], "optB88-vdW": [3.0, 3.0, -14.8, -9.3, -5.5], "RPBE": [2.42, 2.42, -8.7, -4.2, -1.1], "log10_prefactor": 17.1}, {"step": "2 H* → H2*, with no saddle by assumption", "note": "Many starts of H2* fell apart as they relaxed on the learned potential PET-MAD, so the simulation lets it split and rejoin with no saddle, beside any path that has one. DFT didn't test that.", "reaction_energy_eV": {"rev-vdW-DF2": 0.71, "r²SCAN+rVV10": 0.77, "optB88-vdW": 0.67, "RPBE": 0.66}}, {"step": "H2* → H2(g)", "rev-vdW-DF2": [0.52, 0.52, 9.1, 9.9, 10.5], "r²SCAN+rVV10": [0.69, 0.69, 7.3, 8.5, 9.3], "optB88-vdW": [0.44, 0.44, 9.9, 10.6, 11.1], "RPBE": [0.28, 0.28, 11.6, 12.0, 12.3], "log10_prefactor": 14.5}, {"step": "Ru* → Ru(s)", "reaction_energy_eV": {"rev-vdW-DF2": -1.34, "r²SCAN+rVV10": -1.37, "optB88-vdW": -1.26, "RPBE": -1.24}}]}]}, "competing_reactions": {"fastest_steps_of_each_reactant_and_ligand": {"Ru(tmm)(CO)3*": [{"step": "Ru(tmm)(CO)3* → Ru(CH2C(CH)CH2)(CO)3* + H*", "rev-vdW-DF2": [-0.92, 0.36, 10.1, 10.5, 10.9], "r²SCAN+rVV10": [-1.0, 0.38, 9.9, 10.4, 10.8], "optB88-vdW": [-0.76, 0.49, 8.8, 9.5, 10.0], "RPBE": [-0.58, 0.59, 7.6, 8.5, 9.2], "bonds_at_the_saddle": "C–H 1.55 Å", "log10_prefactor": 13.7}, {"step": "Ru(tmm)(CO)3* → Ru(tmm)(CO)2* + CO*", "values": "as above"}, {"step": "Ru(tmm)(CO)3* → Ru(CO)3* + tmm*", "note": "Its top is the highest of several saddles.", "rev-vdW-DF2": [-1.14, 0.41, 8.4, 9.1, 9.6], "r²SCAN+rVV10": [-1.18, 0.39, 8.6, 9.3, 9.7], "optB88-vdW": [-1.15, 0.49, 7.6, 8.4, 9.0], "RPBE": [-1.01, 0.68, 5.6, 6.8, 7.6], "bonds_at_the_saddle": "Ru–C 2.17 Å", "log10_prefactor": 12.7}, {"step": "Ru(tmm)(CO)3* → Ru(tmm)(CO)3(g)", "rev-vdW-DF2": [3.4, 3.4, -18.3, -12.0, -7.5], "r²SCAN+rVV10": [4.0, 4.0, -24.7, -17.2, -12.0], "optB88-vdW": [3.22, 3.22, -16.4, -10.3, -6.1], "RPBE": [1.07, 1.07, 6.5, 8.5, 9.9], "log10_prefactor": 17.9}], "CH3CH2OH*": [{"step": "CH3CH2OH* → CH3CH2OH(g)", "rev-vdW-DF2": [0.83, 0.83, 8.0, 9.4, 10.3], "r²SCAN+rVV10": [1.02, 1.02, 6.0, 7.8, 9.0], "optB88-vdW": [0.88, 0.88, 7.5, 9.0, 10.0], "RPBE": [0.03, 0.03, 13.0, 13.1, 13.1], "log10_prefactor": 16.7}, {"step": "CH3CH2OH* → CH3CH2O* + H*", "rev-vdW-DF2": [-0.75, 0.72, 7.4, 8.4, 9.0], "r²SCAN+rVV10": [-0.83, 0.77, 6.9, 7.9, 8.6], "optB88-vdW": [-0.7, 0.77, 6.9, 7.9, 8.6], "RPBE": [-0.54, 0.85, 6.0, 7.1, 8.0], "bonds_at_the_saddle": "O–H 1.43 Å", "log10_prefactor": 14.7}, {"step": "CH3CH2OH* → CH2CH2OH* + H*", "rev-vdW-DF2": [-0.26, 0.59, 7.1, 7.9, 8.5], "r²SCAN+rVV10": [-0.38, 0.56, 7.4, 8.2, 8.7], "optB88-vdW": [-0.11, 0.7, 5.9, 6.9, 7.7], "RPBE": [0.13, 0.87, 4.1, 5.5, 6.4], "bonds_at_the_saddle": "C–H 1.52 Å", "log10_prefactor": 13.1}], "tmm*": [{"step": "tmm* → CH2C(CH)CH2* + H*", "rev-vdW-DF2": [0.2, 0.77, 6.4, 7.6, 8.4], "r²SCAN+rVV10": [0.14, 0.75, 6.6, 7.7, 8.5], "optB88-vdW": [0.34, 0.91, 5.0, 6.4, 7.4], "RPBE": [0.33, 0.88, 5.2, 6.6, 7.6], "bonds_at_the_saddle": "C–H 1.60 Å", "log10_prefactor": 14.4}], "CO*": [{"step": "CO* → CO(g)", "values": "as above"}, {"step": "CO* → C* + O*", "rev-vdW-DF2": [-0.25, 2.03, -8.7, -5.1, -2.5], "r²SCAN+rVV10": [-0.44, 2.07, -9.1, -5.4, -2.8], "optB88-vdW": [-0.18, 2.13, -9.8, -5.9, -3.2], "RPBE": [0.21, 2.42, -12.9, -8.5, -5.4], "bonds_at_the_saddle": "C–O 1.77 Å", "log10_prefactor": 12.8}]}, "the_precursor_alone": {"about": "One dose and purge of the precursor on the clean face at 400 °C, in rev-vdW-DF2's simulation.", "gases_given_off_less_taken_up_per_nm2": {"CO(g)": 13, "H2(g)": 10, "Ru(tmm)(CO)3(g)": -4.3, "C2H2(g)": 2.2, "CH3CCH(g)": 0.023}, "left_on_each_nm2": {"C2*": 5.3, "CHC*": 0.43, "CH2CC*": 0.36, "CH*": 0.33, "C*": 0.052}, "one_of_its_routes": "Ru(tmm)(CO)3(g) → Ru(s) + C2H2(g) + 3 CO(g) + 2 H2(g) + C2*", "steps": [{"step": "Ru(tmm)(CO)3(g) → Ru(tmm)(CO)3*", "values": "as above"}, {"step": "Ru(tmm)(CO)3* → Ru(CH2C(CH)CH2)(CO)3* + H*", "values": "as above"}, {"step": "Ru(CH2C(CH)CH2)(CO)3* → Ru(CO)3* + CH2C(CH)CH2*", "note": "Its top isn't a converged saddle, but is held where a learned potential's was.", "rev-vdW-DF2": [-0.03, 0.51, 7.8, 8.9, 9.6], "r²SCAN+rVV10": [-0.03, 0.59, 7.0, 8.2, 9.0], "optB88-vdW": [-0.05, 0.41, 8.9, 9.8, 10.4], "RPBE": [-0.11, 0.17, 11.4, 11.8, 12.1], "log10_prefactor": 13.4}, {"step": "Ru(CO)3* → Ru(CO)2* + CO*", "note": "Its top isn't a converged saddle, but is held where a learned potential's was.", "rev-vdW-DF2": [-0.11, 0.21, 11.0, 11.3, 11.6], "r²SCAN+rVV10": [-0.18, 0.24, 10.7, 11.1, 11.4], "optB88-vdW": [-0.08, 0.23, 10.8, 11.2, 11.5], "RPBE": [-0.05, 0.26, 10.4, 10.9, 11.2], "log10_prefactor": 13.2}, {"step": "CH2C(CH)CH2* → CH2C(C)CH2* + H*", "values": "as above"}, {"step": "CH2C(C)CH2* → CH2C(C)CH* + H*", "values": "as above"}, {"step": "CH2C(C)CH* → CH2CC* + CH*", "values": "as above"}, {"step": "Ru(CO)2* → Ru(CO)* + CO*", "rev-vdW-DF2": [0.18, 0.41, 9.1, 9.9, 10.5], "r²SCAN+rVV10": [0.25, 0.51, 8.0, 9.0, 9.7], "optB88-vdW": [0.07, 0.33, 10.0, 10.6, 11.1], "RPBE": [-0.23, 0.13, 12.1, 12.4, 12.6], "bonds_at_the_saddle": "Ru–O 3.27 Å", "log10_prefactor": 13.5}, {"step": "CH2CC* → CH2C* + C*", "values": "as above"}, {"step": "Ru(CO)* → Ru* + CO*", "rev-vdW-DF2": [-0.19, 0.27, 10.0, 10.5, 10.9], "r²SCAN+rVV10": [-0.21, 0.27, 9.9, 10.5, 10.8], "optB88-vdW": [-0.22, 0.26, 10.1, 10.5, 10.9], "RPBE": [-0.22, 0.31, 9.6, 10.2, 10.6], "bonds_at_the_saddle": "Ru–C 2.84 Å", "log10_prefactor": 12.9}, {"step": "CH2C* → CHC* + H*", "values": "as above"}, {"step": "CHC* → C2* + H*", "rev-vdW-DF2": [0.48, 1.31, 0.7, 2.9, 4.5], "r²SCAN+rVV10": [0.42, 1.31, 0.7, 2.9, 4.5], "optB88-vdW": [0.52, 1.35, 0.3, 2.6, 4.2], "RPBE": [0.55, 1.37, 0.0, 2.4, 4.0], "bonds_at_the_saddle": "C–H 1.60 Å", "log10_prefactor": 14.4}, {"step": "CO* → CO(g)", "times": "3", "values": "as above"}, {"step": "C* + H* → CH*", "rev-vdW-DF2": [-0.05, 0.79, 4.9, 6.4, 7.5], "r²SCAN+rVV10": [0.04, 0.86, 4.2, 5.8, 7.0], "optB88-vdW": [-0.11, 0.79, 5.0, 6.4, 7.5], "RPBE": [-0.12, 0.78, 5.1, 6.6, 7.6], "bonds_at_the_saddle": "C–H 1.62 Å", "log10_prefactor": 13.4}, {"step": "2 CH* → C2H2*", "rev-vdW-DF2": [0.42, 1.22, -0.2, 2.1, 3.7], "r²SCAN+rVV10": [0.53, 1.34, -1.6, 1.0, 2.7], "optB88-vdW": [0.45, 1.23, -0.4, 2.0, 3.6], "RPBE": [0.38, 1.17, 0.3, 2.5, 4.1], "bonds_at_the_saddle": "C–C 2.09 Å", "log10_prefactor": 12.8}, {"step": "C2H2* → C2H2(g)", "values": "as above"}, {"step": "2 H* → H2*, with no saddle by assumption", "times": "2", "values": "as above"}, {"step": "H2* → H2(g)", "times": "2", "values": "as above"}, {"step": "Ru* → Ru(s)", "values": "as above"}]}, "by_thermodynamics": {"about": "Each reactant's most favourable overall reaction by itself or with the film, whatever its rate, among the calculated solids and this network's gases, by rev-vdW-DF2's free energy at 300 °C.", "Ru(tmm)(CO)3": {"reaction": "Ru(tmm)(CO)3(g) → Ru(s) + 4 C(s) + 3/2 CO2(g) + 3/2 CH4(g)", "electronic energy, and free energy at 200, 300 and 400 °C with each gas at 1 bar, in eV": {"rev-vdW-DF2": [-3.36, -4.34, -4.53, -4.72], "r²SCAN+rVV10": [-3.42, -4.4, -4.59, -4.78], "optB88-vdW": [-3.28, -4.26, -4.45, -4.64], "RPBE": [-2.65, -3.63, -3.83, -4.01]}, "agreement": "The functionals agree on the sign at 300 °C, where they differ by up to 0.76 eV, or 17% of its mean size."}, "CH3CH2OH": {"reaction": "CH3CH2OH(g) → 1/2 CO2(g) + 3/2 CH4(g)", "electronic energy, and free energy at 200, 300 and 400 °C with each gas at 1 bar, in eV": {"rev-vdW-DF2": [-0.68, -1.36, -1.48, -1.6], "r²SCAN+rVV10": [-0.68, -1.36, -1.48, -1.6], "optB88-vdW": [-0.71, -1.4, -1.52, -1.63], "RPBE": [-0.92, -1.61, -1.72, -1.84]}, "agreement": "The functionals agree on the sign at 300 °C, where they differ by up to 0.24 eV, or 15% of its mean size."}}, "decomposition_in_the_gas": {"method": "Single points in Gaussian bases in our DFT code, on PBE0-D3(BJ) structures, for the single steps that a search with the learned potential OrbMol-v2 found likeliest. Saddles have transition-state theory's rates, and bonds that break without one a ceiling, from rejoining at every collision. The rates are for 10 Pa of the vapour in 100 Pa of N2, and are forward ones alone, so less is lost where the products rejoin. Surfaces, chains and routes of several steps aren't counted, and can be far faster. Against 5 measured rates of silanes' and aluminium alkyls' eliminations at high pressure, the rates were off by a mean factor of 18.1 in ωB97M-V, 19.8 in PBE0-D3(BJ) and 86.0 in r²SCAN-D4. As free-energy barriers, in ωB97M-V, 8 differences between them of over 0.2 eV (0.68 on average) were 29% off, and 100% had the right sign. So ωB97M-V missed our pass mark (tenfold, with differences under 50% off and 85% right in sign). No transition metal's rate was checked, nor the slowing at low pressure. These rates aren't in the simulation.", "Ru(tmm)(CO)3": {"fastest_at_400_°C": "Ru(tmm)(CO)3 → Ru(tmm)(CO)2 + CO", "log10 of a ceiling on the calculated channels' forward rate per second at 200, 300 and 400 °C": {"ωB97M-V": [-0.9, 2.5, 4.6], "PBE0-D3(BJ)": [-3.2, 0.6, 3.2], "r²SCAN-D4": [-3.7, 0.2, 2.9], "ωB97M(2)": [-2.6, 1.1, 3.6], "CCSD(T)": [-1.5, 2.0, 4.3]}}, "CH3CH2OH": {"fastest_at_400_°C": "CH3CH2OH → C2H4 + H2O", "log10 of the calculated channels' forward rate per second at 200, 300 and 400 °C": {"ωB97M-V": [-16.4, -11.2, -7.5], "PBE0-D3(BJ)": [-16.1, -10.9, -7.2], "r²SCAN-D4": [-14.7, -9.7, -6.2], "ωB97M(2)": [-16.9, -11.6, -7.8], "CCSD(T)": [-17.1, -11.8, -7.9]}}}}, "simulated_growth": {"about": "Simulated every 25 °C. Growth is the metal's atoms a nm² in the last cycle, and counts from 0.15. It's unlimited, as in chemical vapour deposition, if it's over 30 or if a dose of the precursor by itself still deposits over a quarter as much after 200 to 1,900 s of it, on the shared steps, which lack any traps or routes that this cycle's add. That deposit may then still be changing, by tenfold or more. What one reactant deposits otherwise is named at about that share, and etching is a net loss of the metal. Such rates assume an endless supply of gas. Self-limited growth needn't be saturated, since the cycle may clear the residues that stop a reactant by itself. A window is where growth is self-limited, the metal's share of the deposit is within 9 at.% of the film's, the precursor doesn't go on depositing with its residues, and no foreign solid is named. One is named only if it's favoured at the end of every dose (in unlimited growth, of the precursor's), among the elements and the incomplete set of compounds, nearly all binary, that were calculated. The face also has to hold over one atom a nm² of each of its foreign elements, even if only in whole ligands, so a solid may be favoured within a window too. Of several, the one that gains most for each of its atoms is named, though another may be more stable. All four functionals put every checked deposition from a halide, a carbonyl or RuO4 too far uphill, by about half of its enthalpy's mean size, so a lack of growth, or etching, may be false even where they agree.", "doubt": "The precursor's carbon has no sink in the model's main runs, so any that stays shuts the face, and limits the growth by assumption. A lack of deposition by the precursor alone, or a window's upper end, is therefore no sign that it's stable. In the other limit, if its carbon can also become graphite with no barrier, which may be too easy, the precursor alone first goes on depositing at 300 °C in rev-vdW-DF2. Only bare C atoms and chains become graphite, so any other fragments can jam the face, and delay that by over 100 K.", "rev-vdW-DF2": {"outcomes": {"50 to 325 °C": "no growth of Ru, with solid C favoured", "350 °C": "no growth of Ru, with solid C favoured; the precursor by itself deposits more if its residues can form RuC (which is unstable to its elements at 300 °C, and so stands for an impure film)", "375 to 650 °C": "unlimited growth, with solid C favoured; the precursor by itself deposits more if its residues can form RuC (which is unstable to its elements at 300 °C, and so stands for an impure film)"}, "°C": [100, 150, 200, 250, 300, 350, 400], "Ru in a cycle": [0, 0, 0, 0, 0.033, 0.13, 0.35], "Ru from the precursor alone, with no sink for its carbon": [0, 0, 0, 0, 0.01, 0.12, 0.43], "the same if its residues can form solids": [0, 0, 0.0057, 0, 0.0053, 0.26, 1.4], "Ru from the precursor alone, if its residues can form solids, and its carbon graphite, with no barrier": [0.018, 0, 0, 0, 5.3, 5.5, 9.0], "earlier_cycles_that_did_grow_where_the_last_doesn't,_if_ten_or_more": {"350 °C": 10}, "C left in broken ligands by its first dose": [8.2, 15, 16, 15, 15, 14, 13], "at_350_°C_where_the_cycles_give_no_growth": {"left_on_each_nm2": {"C2*": 5.8, "CHC*": 0.31, "CH2CC*": 0.26, "CH*": 0.23}, "most_limiting_step": "C2H2* → C2H2(g), in the dose and purge of Ru(tmm)(CO)3. Its barrier on the bare face is 3.22 eV. Made ten times faster both ways, it raises the growth a few cycles later from 0.13 to 1.5, the most of 15 tried that pile up no residue. Over the last 20 of 200 more cycles the mean growth is 1.5 with that haste, and 0.13 without."}}, "r²SCAN+rVV10": {"outcomes": {"50 to 350 °C": "no growth of Ru, with solid C favoured", "375 °C": "no growth of Ru, with solid C favoured; the precursor by itself deposits more if its residues can form RuC (which is unstable to its elements at 300 °C, and so stands for an impure film)", "400 to 650 °C": "unlimited growth, with solid C favoured; the precursor by itself deposits more if its residues can form RuC (which is unstable to its elements at 300 °C, and so stands for an impure film)"}, "°C": [100, 150, 200, 250, 300, 350, 400], "Ru in a cycle": [0, 0, 0, 0, 0.0062, 0.068, 0.19], "Ru from the precursor alone, with no sink for its carbon": [0.014, 0, 0, 0, 0, 0.042, 0.21], "the same if its residues can form solids": [0.014, 0, 0, 0, 0, 0.067, 0.51], "Ru from the precursor alone, if its residues can form solids, and its carbon graphite, with no barrier": [0.015, 0, 0, 0, 0.0056, 5.4, 6.0], "C left in broken ligands by its first dose": [7.9, 11, 16, 16, 15, 15, 14], "at_375_°C_where_the_cycles_give_no_growth": {"left_on_each_nm2": {"C2*": 5.6, "CH2CC*": 0.4, "CHC*": 0.32, "CH*": 0.27}, "most_limiting_step": "C2H2* → C2H2(g), in the dose and purge of Ru(tmm)(CO)3. Its barrier on the bare face is 3.50 eV. Made ten times faster both ways, it raises the growth a few cycles later from 0.12 to 1.1, the most of 15 tried that pile up no residue. Over the last 20 of 200 more cycles the mean growth is 1.1 with that haste, and 0.12 without."}}, "optB88-vdW": {"outcomes": {"50 to 300 °C": "no growth of Ru, with solid C favoured", "325 to 350 °C": "unlimited growth, with solid C favoured", "375 to 650 °C": "unlimited growth, with solid C favoured; the precursor by itself deposits more if its residues can form RuC (which is unstable to its elements at 300 °C, and so stands for an impure film)"}, "°C": [100, 150, 200, 250, 300, 350, 400], "Ru in a cycle": [0, 0, 0, 0, 0.14, 1.6, 3.8], "Ru from the precursor alone, with no sink for its carbon": [0, 0, 0, 0.0052, 0.024, 0.96, 3.9], "the same if its residues can form solids": [0, 0, 0.006, 0, 0.047, 1.1, 6.3], "Ru from the precursor alone, if its residues can form solids, and its carbon graphite, with no barrier": [0, 0, 0, 0, 5.2, 5.5, 10], "C left in broken ligands by its first dose": [8.3, 16, 15, 15, 15, 14, 12], "at_300_°C_where_the_cycles_give_no_growth": {"left_on_each_nm2": {"CH2CC*": 3.2, "C2*": 1.8, "CHC*": 0.32, "CH*": 0.31}, "most_limiting_step": "CH2CC* → CH2C* + C*, in the dose and purge of CH3CH2OH. Its barrier on the bare face is 1.03 eV. Made ten times faster both ways, it raises the growth a few cycles later from 0.14 to 0.33, the most of 13 tried that pile up no residue. Over the last 20 of 200 more cycles the mean growth is 0.33 with that haste, and 0.14 without."}}, "RPBE": {"outcomes": {"50 to 650 °C": "no growth of Ru, with solid C favoured"}, "°C": [100, 150, 200, 250, 300, 350, 400], "Ru in a cycle": [0, 0, 0, 0, 0, 0, 0], "Ru from the precursor alone, with no sink for its carbon": [0, 0, 0, 0, 0, 0, 0], "Ru from the precursor alone, if its residues can form solids, and its carbon graphite, with no barrier": [0, 0, 5.4, 58, 910, 3600, 4700], "C left in broken ligands by its first dose": [5.5, 9.5, 9.1, 7.7, 5.0, 4.2, 4.2], "at_400_°C_where_the_cycles_give_no_growth": {"left_on_each_nm2": {"C*": 2.3, "C2*": 2.0}, "most_limiting_step": "The face is still slowly filling with C, of which the doses remove less than they bring."}}, "rev-vdW-DF2, if every adsorbate crowds every other": {"50 to 300 °C": "no growth of Ru, with solid C favoured", "325 to 650 °C": "unlimited growth, with solid C favoured; the precursor by itself deposits more if its residues can form RuC (which is unstable to its elements at 300 °C, and so stands for an impure film)"}}, "one_simulated_cycle": {"about": "Cycle 31 of rev-vdW-DF2's simulation at 375 °C, on each nm². Only the largest amounts are given.", "doses": [{"dose": "Ru(tmm)(CO)3", "gases_given_off_less_taken_up": {"CO(g)": 0.62, "C2H2(g)": 0.32, "Ru(tmm)(CO)3(g)": -0.21, "H2(g)": 0.12}, "left_after_its_purge": {"C2*": 6.0, "CHC*": 0.24, "CH*": 0.18, "CH2CC*": 0.17}}, {"dose": "CH3CH2OH", "gases_given_off_less_taken_up": {"H2(g)": 0.096, "C2H2(g)": 0.094}, "left_after_its_purge": {"C2*": 6.2, "CHC*": 0.17, "CH*": 0.12}}]}, "simulated_window_up_to_400_°C": {"rev-vdW-DF2": "none", "r²SCAN+rVV10": "none", "optB88-vdW": "none", "RPBE": "none", "agreement": "No functional has one.", "rev-vdW-DF2, if every adsorbate crowds every other": "none"}}